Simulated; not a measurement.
{"formula": "Ca2AgZn6", "space_group": "Fm-3m", "property": "orbital make-up of the electronic states", "method": {"name": "r²SCAN, with Löwdin's projections of the states", "program": "our DFT code", "known_error": "In our tests on 61 crystals, our DFT code and VASP agreed within 0.05 eV on a centre and 1 point on a share nine times in ten, but another choice of orbitals often changes a share by 10 to 60% of itself, and typically moves a centre by 0.1 eV, or by 0.3 for an early metal's d and 0.7 for a metal's p."}, "notes": ["Our DFT code projects the states on free atoms' orbitals, made orthogonal by Löwdin's method, and our own script averages over energy, so counts and shares are approximate.", "A shell's centre is the mean energy of the middle 80% of its filled states, over all its element's atoms, and its marks are the means around their 10% and 90% points. Its count includes its share of the bonds, so a formally empty shell has one too.", "In our tests against measurement (in arXiv:1505.05245 and arXiv:2007.11150), r²SCAN put the d states of Zn and Cd 1.6 to 3.2 eV too high.", "Energies are from the Fermi level, and states are counted down to −12 eV, or −17 for Zn 3d. A shell may have gaps between its marks, so its centre is a mean and needn't be a level. Weight in a distant band can pull a mark far out, and the centre too.", "Densities of states are of both spins, and are converged to about 5%, except beside narrow peaks and in dips. Those at the Fermi level are averaged over about 0.1 eV, so beside a steep edge they take in its tail.", "The empty d shell of Ca is projected on for the shares, and not for the counts.", "The d shell of Ca is wide enough to take in part of the neighbours' states, so its weight at the Fermi level can be too high."], "caution": "Some of these results are doubtful; see the notes after them.", "values": {"filled_shells": {"Ag 4d": {"electrons_per_atom": 9.9, "centre_eV": -5.27, "lower_mark_eV": -6.3, "upper_mark_eV": -4.7}, "Zn 3d": {"electrons_per_atom": 10.0, "centre_eV": -7.48, "lower_mark_eV": -7.9, "upper_mark_eV": -7.1}}, "states_at_the_fermi_level_per_eV_per_atom": 0.52, "mean_states_per_eV_per_atom_in_ranges_from_the_fermi_level": {"−1.5 to 0 eV": 0.4, "−0.3 to 0 eV": 0.47, "0 to 0.3 eV": 0.52, "0 to 1.5 eV": 0.42}, "shares_at_the_fermi_level_percent": {"Ca 3d": 35, "Zn 3d": 1, "Ag 4d": 1, "the rest": 63}, "states_at_the_fermi_level_per_eV_per_atom_of_its_element": {"Ca 3d": 0.81, "Ag 4d": 0.037, "Zn 3d": 0.007}}, "structure": {"cell": {"a": 8.9}, "sites": [["Ca", "8c", 0.25, 0.25, 0.25], ["Ag", "4a", 0, 0, 0], ["Zn", "24e", 0.2902, 0, 0]], "relaxed_in": "r²SCAN", "starting_structure": "a calculated one from the Alexandria database"}, "ground_state": {"method": "r²SCAN", "program": "our DFT code", "energy_above_hull_meV_per_atom": 117, "magnetic_order": "none"}, "notes_on_the_results": {"notes": ["Within 1.5 eV of the Fermi level the density of states, per eV and atom and averaged over about 0.1 eV, is highest (0.54) at +0.35 eV. It stays above half of that from −1.13 to +1.43 eV. Within 1.5 eV of the Fermi level it is lowest (0.23) at the upper end of that range.", "The rest of the states lies in shells that aren't named, such as most elements' outer s, or in no orbital, as between the atoms. At the Fermi level it is so large that the named shells are a poor description. Most metals' empty p shells aren't projected on, so their neighbours' counts and shares take in part of that weight."]}, "run_times": {"this_property": ["Our DFT code, r²SCAN single point with density of states, 2 runs (9 atoms, 7×7×7 k-mesh, 13×13×13 k-mesh for the density of states): 28 s each on 4 vCPUs (Intel Xeon).", "Of these, the runs added for the analysis of the shells (methods run: r²SCAN) used 1.9 vCPU-minutes.", "Of these, the runs added for the analysis of the Fermi level (methods run: r²SCAN) used 1.9 vCPU-minutes.", "A calculation may also rest on runs that weren't added for it."]}}